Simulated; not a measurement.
{"property": "hyperfine couplings of a paramagnetic defect, as ESR and ENDOR would see them", "host": "SiGe, ordered as zinc blende (the real alloy is random)", "formula": "SiGe", "defect": "P on a site of Ge next to P on a site of Si", "symbol": "P_Ge–P_Si", "charge": 1, "spin_S": "1/2", "method": "Every coupling is calculated by DFT, and not measured, in the plane-wave PAW program VASP 6.6.1 (a patched build), with the tensors as in Szász, Hornos, Marsman and Gali (Phys. Rev. B 88, 075202). Each is under its method's name: the screened hybrid HSE06; DD-PBE0, an unscreened hybrid with a share of 1/ε∞ = 0.081 of exact exchange (with ε∞ from HSE06 in our DFT code); the meta-GGA r²SCAN; or the GGA PBEsol. With less exact exchange a trapped carrier tends to spread further. The cell has 216 sites, on r²SCAN's lattice from our DFT code, with the Γ point alone, a cutoff of 280 eV and the PAW files Ge_GW, P_GW and Si_GW. The starting structure and the spin came from an earlier search over sites, shapes and spins, in r²SCAN and HSE06 in our DFT code. HSE06 relaxed it at that spin, aiming at forces under 0.05 eV/Å. Each method was then made self-consistent at that one structure and spin, from HSE06's orbitals. To show the one k-point's error, which is probably smaller in the hybrids, PBEsol was also run on a 2×2×2 Monkhorst–Pack mesh. It leaves out the frozen core's polarisation at Ge, P and Si. No quadrupole coupling is given for Ge, as the field gradient there depends too much on the PAW file or on spin–orbit coupling. The calculation is scalar-relativistic, with no spin–orbit coupling, and so has no g shift and no orbital term. It has no vibrations either. Nuclear spins, moments and abundances are from EasySpin's table, after Stone (IAEA INDC(NDS)-0658 and 0650).", "lab_check": "For nuclei other than transition-metal guests' own, the method passed its check against 73 measured couplings of 45 centres: HSE06's median error in a coupling's size was 7%, with 65 within 30%. DD-PBE0's was 7%, r²SCAN's 10% and PBEsol's 19%. HSE06's median error in 16 measured quadrupole couplings' sizes was 8%, and 58 of 71 centres had the point group of their source's model. Signs weren't checked, and many of the measured values were read from abstracts or from others' tables. Another 8 measured centres have no finished calculation.", "known_error": "In tests in HSE06 on a few centres, the largest coupling of the atom with the most spin changed by up to 7% in a cell twice as large (5 centres, in SiC, AlN, Si₃N₄ and HfO₂), by up to 3% with a higher cutoff and finer grids (9 centres), and by under 1% when relaxed further (10). In the first two of those tests, weaker couplings changed by up to 11% and 6%. All of those were at the Γ point. For five more centres in smaller cells of InGaZnO₄, In₂O₃ and ZnO, three of them at a mean-value point, the higher cutoff and finer grids changed none by over 4%. In narrower gaps the spin reaches further, and the errors are larger: for Se⁺ in Si, in PBEsol, 512 sites on a mesh changed the nearest Si's coupling by about 20%, and a weaker one by over a factor of two. Each PAW file was tested on a few small radicals or free ions, against all-electron X2C in PySCF in the same functional, with the coupling's operator by our own code. Each isotope below has VASP's error in a for the worst test with s-like spin, and for the worst with pure p or d spin, whose a comes from polarisation alone, where there was such a test. Those errors are percentages of the all-electron HSE06 value, and a positive one lies on the side away from zero. With p or d spin, much of r²SCAN's and PBEsol's difference from HSE06 in a is this error in the core's treatment, so b and the atoms' spins compare the functionals more fairly. The field gradients weren't tested in that way. Quadrupole couplings of B, Zn, Ga, Ge and In may be somewhat off. Searching 61 defects again, with three times the random moves, found a lower state at 7 of their 183 stable charges (4%).", "definitions": "Couplings are for H = S·A·I, with the state's whole spin S, and include the sign of the isotope's magnetic moment. The isotropic part a is the contact term. The axial part b is half of the dipolar principal value of largest size, so an axial tensor has a + 2b along its axis and a − b across it. At g = 2, 28.0 MHz splits a line by 1 mT. Vzz is the electric field gradient's principal value of largest size, and η is |Vxx − Vyy|/|Vzz|. In the methods other than HSE06, b and Vzz are from the principal values whose axes lie nearest to HSE06's. An atom's spin is the net spin, in electrons, of all the space that is nearer to it than to any other atom, so a vacancy's is shared among its neighbours. The parts by angular momentum are those within its PAW sphere, which misses much of a diffuse orbital and can take in some of a neighbour's. Places are in Å from the defect's middle. They and the axes are in the Cartesian frame of the primitive cell below. A small v is a vacancy.", "structure_in_HSE06": {"in_words": "One P lies on a 4-fold site of Ge, with 3 Si at 2.30 Å and 1 P at 2.68 Å. One P lies on a 4-fold site of Si, with 3 Ge at 2.38 Å and 1 P at 2.68 Å. Those two atoms are 2.68 Å apart.", "atoms_as_element_x_y_z_spin": ["P -0.77 0.77 0.78 0.29", "P 0.77 -0.77 -0.78 0.31", "Si 0.62 2.07 2.07 0.02", "Si -2.07 -0.62 2.07 0.02", "Si -2.06 2.06 -0.62 0.02", "Ge 2.13 0.64 -2.13 0.02", "Ge -0.64 -2.13 -2.13 0.02", "Ge 2.12 -2.12 0.64 0.02"]}, "spin_on_all_atoms_by_element": {"HSE06": {"Ge": 0.2, "P": 0.6, "Si": 0.2}, "DD-PBE0": {"Ge": 0.22, "P": 0.55, "Si": 0.24}, "r²SCAN": {"Ge": 0.19, "P": 0.59, "Si": 0.22}, "PBEsol": {"Ge": 0.24, "P": 0.49, "Si": 0.27}, "PBEsol on the mesh": {"Ge": 0.24, "P": 0.51, "Si": 0.26}}, "isotopes": {"³¹P": {"I": "1/2", "γ/2π_MHz/T": 17.251, "natural_abundance_percent": 100.0, "tests_on_radicals": {"with s-like spin": {"all_electron_a_in_HSE06_MHz": 1159, "VASP's_error_percent": {"HSE06": 2, "r²SCAN": -4, "PBEsol": 3}}, "with pure p spin": {"all_electron_a_in_HSE06_MHz": 131, "VASP's_error_percent": {"HSE06": 14, "r²SCAN": -21, "PBEsol": 31}}, "VASP's_error_in_b_in_HSE06_percent": -1}}, "²⁹Si": {"I": "1/2", "γ/2π_MHz/T": -8.465, "natural_abundance_percent": 4.6832, "tests_on_radicals": {"with s-like spin": {"all_electron_a_in_HSE06_MHz": -416, "VASP's_error_percent": {"HSE06": 1, "r²SCAN": -5, "PBEsol": 2}}, "with pure p spin": {"all_electron_a_in_HSE06_MHz": -145, "VASP's_error_percent": {"HSE06": 3, "r²SCAN": -15, "PBEsol": 8}}, "VASP's_error_in_b_in_HSE06_percent": -1}}, "⁷³Ge": {"I": "9/2", "γ/2π_MHz/T": -1.49, "Q_barn": -0.19, "natural_abundance_percent": 7.73, "tests_on_radicals": {"with s-like spin": {"all_electron_a_in_HSE06_MHz": -209, "VASP's_error_percent": {"HSE06": 1, "r²SCAN": -2, "PBEsol": 1}}, "with pure p spin": {"all_electron_a_in_HSE06_MHz": -60.2, "VASP's_error_percent": {"HSE06": -3, "r²SCAN": -14, "PBEsol": 0}}, "VASP's_error_in_b_in_HSE06_percent": 1}}}, "about_the_shells": "No symmetry was imposed on the runs. The approximate point group has those of the crystal's operations that keep the nearby atoms within 0.07 Å (0.2 Å in a flexible network, if its bonds match), and the main spins and their couplings within 15%, in HSE06 or on a mesh if one was run. Spins and tensors are averaged over it, since the supercell and its k-point often have less symmetry than the defect. Where they split like nuclei by more than that, the group found is too low. A shell is the nuclei of one element that lie about as far from the defect's middle and whose principal values match within about 5% of the largest, by symmetry or by chance. Its values are their mean, and its place, neighbours and axis are those of one of them. Only the defect's own atoms, those with the most spin and the most strongly coupled are given, and none that lies nearly as close to the defect's image in the next cell. The values are for one frozen structure, whose spin can be gathered on fewer atoms than ESR finds. A real centre that hops or tunnels between like distortions shows their average, and one on another of the host's sites may differ.", "approximate_point_group": "C3v", "shells": [{"nucleus": "³¹P", "count": 1, "role": "the defect's own and the one with the most spin in HSE06", "place_Å": "0.77 -0.77 -0.78", "neighbours": "3 Ge at 2.38 Å and 1 P at 2.68 Å", "spin_on_each_atom": {"HSE06": 0.308, "DD-PBE0": 0.281, "r²SCAN": 0.304, "PBEsol": 0.25, "PBEsol on the mesh": 0.258}, "spin_in_its_sphere_in_HSE06": {"s": 0.054, "p": 0.153, "d": 0.001}, "isotropic_a_MHz": {"HSE06": 1135, "DD-PBE0": 1043, "r²SCAN": 1143, "PBEsol": 988, "PBEsol on the mesh": 958}, "axial_b_MHz": {"HSE06": 94.0, "DD-PBE0": 84.4, "r²SCAN": 89.6, "PBEsol": 73.0, "PBEsol on the mesh": 77.2}, "principal_values_in_HSE06_MHz": [1323, 1041, 1041], "axis_of_b_in_HSE06": "0.58 -0.58 -0.58"}, {"nucleus": "³¹P", "count": 1, "role": "the defect's own", "place_Å": "-0.77 0.77 0.78", "from_the_nearest_atom_with_the_most_spin_Å": 2.68, "neighbours": "3 Si at 2.30 Å", "spin_on_each_atom": {"HSE06": 0.292, "DD-PBE0": 0.267, "r²SCAN": 0.287, "PBEsol": 0.237, "PBEsol on the mesh": 0.247}, "spin_in_its_sphere_in_HSE06": {"s": 0.042, "p": 0.146, "d": 0.003}, "isotropic_a_MHz": {"HSE06": 875, "DD-PBE0": 778, "r²SCAN": 861, "PBEsol": 709, "PBEsol on the mesh": 684}, "axial_b_MHz": {"HSE06": 91.6, "DD-PBE0": 83.2, "r²SCAN": 88.1, "PBEsol": 73.0, "PBEsol on the mesh": 77.8}, "principal_values_in_HSE06_MHz": [1058, 784, 784], "axis_of_b_in_HSE06": "0.58 -0.58 -0.58"}, {"nucleus": "²⁹Si", "count": 3, "caution": "Some of these results are doubtful; see the notes after them.", "place_Å": "0.75 -3.51 -3.51", "from_the_nearest_atom_with_the_most_spin_Å": 3.87, "neighbours": "4 Ge at 2.39 to 2.40 Å", "spin_on_each_atom": {"HSE06": 0.019, "DD-PBE0": 0.021, "r²SCAN": 0.02, "PBEsol": 0.021, "PBEsol on the mesh": 0.02}, "spin_in_its_sphere_in_HSE06": {"s": 0.002, "p": 0.004, "d": 0.001}, "isotropic_a_MHz": {"HSE06": -20.6, "DD-PBE0": -20.8, "r²SCAN": -22.5, "PBEsol on the mesh": -11.6}, "axial_b_MHz": {"HSE06": -1.68, "DD-PBE0": -1.6, "r²SCAN": -1.7, "PBEsol": -1.44, "PBEsol on the mesh": -1.46}, "principal_values_in_HSE06_MHz": [-24.0, -19.4, -18.5], "axis_of_b_in_HSE06": "0.75 -0.47 -0.47", "notes_on_the_results": {"caution": ["Between the one k-point and the mesh, PBEsol differs by over a third in this shell's largest hyperfine coupling, so every method is rough there."]}}, {"nucleus": "²⁹Si", "count": 3, "place_Å": "-4.85 -0.71 4.85", "from_the_nearest_atom_with_the_most_spin_Å": 7.95, "neighbours": "4 Ge at 2.40 Å", "spin_on_each_atom": {"HSE06": 0.014, "DD-PBE0": 0.015, "r²SCAN": 0.016, "PBEsol": 0.016, "PBEsol on the mesh": 0.015}, "spin_in_its_sphere_in_HSE06": {"s": 0.002, "p": 0.004}, "isotropic_a_MHz": {"PBEsol": -22.6, "PBEsol on the mesh": -17.2}, "axial_b_MHz": {"HSE06": -1.37, "DD-PBE0": -1.4, "r²SCAN": -1.47, "PBEsol": -1.36, "PBEsol on the mesh": -1.42}, "principal_values_in_HSE06_MHz": [-21.0, -17.1, -16.7], "axis_of_b_in_HSE06": "0.51 0.70 -0.51"}, {"nucleus": "⁷³Ge", "count": 3, "caution": "Some of these results are doubtful; see the notes after them.", "place_Å": "-0.71 3.47 3.48", "from_the_nearest_atom_with_the_most_spin_Å": 6.19, "neighbours": "4 Si at 2.40 Å", "spin_on_each_atom": {"HSE06": 0.017, "DD-PBE0": 0.017, "r²SCAN": 0.015, "PBEsol": 0.018, "PBEsol on the mesh": 0.017}, "spin_in_its_sphere_in_HSE06": {"s": 0.003, "p": 0.005, "d": 0.001}, "isotropic_a_MHz": {"HSE06": -9.57, "DD-PBE0": -9.68, "r²SCAN": -9.78, "PBEsol": -9.53, "PBEsol on the mesh": -5.76}, "axial_b_MHz": {"HSE06": -0.69, "DD-PBE0": -0.66, "r²SCAN": -0.69, "PBEsol": -0.6, "PBEsol on the mesh": -0.62}, "principal_values_in_HSE06_MHz": [-11.0, -9.07, -8.69], "axis_of_b_in_HSE06": "0.71 -0.50 -0.50", "notes_on_the_results": {"caution": ["Between the one k-point and the mesh, PBEsol differs by over a third in this shell's largest hyperfine coupling, so every method is rough there."]}}, {"nucleus": "⁷³Ge", "count": 3, "place_Å": "4.88 0.68 -4.88", "from_the_nearest_atom_with_the_most_spin_Å": 5.98, "neighbours": "4 Si at 2.40 Å", "spin_on_each_atom": {"HSE06": 0.012, "DD-PBE0": 0.012, "r²SCAN": 0.012, "PBEsol": 0.013, "PBEsol on the mesh": 0.012}, "spin_in_its_sphere_in_HSE06": {"s": 0.002, "p": 0.004}, "isotropic_a_MHz": {"PBEsol": -10.5, "PBEsol on the mesh": -7.1}, "axial_b_MHz": {"HSE06": -0.51, "DD-PBE0": -0.51, "r²SCAN": -0.53, "PBEsol": -0.49, "PBEsol on the mesh": -0.55}, "principal_values_in_HSE06_MHz": [-8.98, -7.54, -7.38], "axis_of_b_in_HSE06": "0.52 0.67 -0.52"}, {"nucleus": "²⁹Si", "count": 3, "place_Å": "0.62 2.07 2.07", "from_the_nearest_atom_with_the_most_spin_Å": 4.03, "neighbours": "1 P at 2.30 Å and 3 Ge at 2.40 to 2.42 Å", "spin_on_each_atom": {"HSE06": 0.019, "DD-PBE0": 0.021, "r²SCAN": 0.016, "PBEsol": 0.022, "PBEsol on the mesh": 0.022}, "spin_in_its_sphere_in_HSE06": {"s": -0.001, "p": -0.001, "d": 0.003}, "isotropic_a_MHz": {"HSE06": 7.52, "DD-PBE0": 5.41, "r²SCAN": 7.35, "PBEsol": 3.49, "PBEsol on the mesh": 2.98}, "axial_b_MHz": {"HSE06": -0.71, "DD-PBE0": -0.85, "r²SCAN": -0.54, "PBEsol": -0.92, "PBEsol on the mesh": -0.95}, "principal_values_in_HSE06_MHz": [8.59, 7.88, 6.11], "axis_of_b_in_HSE06": "0.59 0.57 0.57"}, {"nucleus": "⁷³Ge", "count": 3, "place_Å": "-0.64 -2.13 -2.13", "from_the_nearest_atom_with_the_most_spin_Å": 2.38, "neighbours": "1 P at 2.38 Å and 3 Si at 2.39 to 2.41 Å", "spin_on_each_atom": {"HSE06": 0.023, "DD-PBE0": 0.025, "r²SCAN": 0.02, "PBEsol": 0.027, "PBEsol on the mesh": 0.026}, "spin_in_its_sphere_in_HSE06": {"p": 0.004, "d": 0.003}, "isotropic_a_MHz": {"HSE06": 1.25, "DD-PBE0": 0.52, "r²SCAN": 0.5, "PBEsol": 0.11, "PBEsol on the mesh": 0.43}, "axial_b_MHz": {"HSE06": -0.78, "DD-PBE0": -0.86, "r²SCAN": -0.69, "PBEsol": -0.91, "PBEsol on the mesh": -0.94}, "principal_values_in_HSE06_MHz": [2.22, 1.84, -0.31], "axis_of_b_in_HSE06": "0.43 0.64 0.64"}], "agreement_between_methods": {"about": "Each is against HSE06. The overlap is 1 − Σ|s − s′|/Σ(|s| + |s′|) over all atoms, and is 1 where their spins are the same. The counts and the mean are over the shells above that have a principal value of 5 MHz or more in HSE06, and the mean is of the changes' sizes, in the principal value whose axis lies nearest to that of HSE06's largest.", "DD-PBE0": {"overlap_of_the_atoms'_spins": 0.95, "shells_with_the_same_sign_of_a": "7 of 7", "same_strongest_shell": true, "mean_change_in_the_largest_principal_value_percent": 9}, "r²SCAN": {"overlap_of_the_atoms'_spins": 0.97, "shells_with_the_same_sign_of_a": "7 of 7", "same_strongest_shell": true, "mean_change_in_the_largest_principal_value_percent": 6}, "PBEsol": {"overlap_of_the_atoms'_spins": 0.89, "shells_with_the_same_sign_of_a": "7 of 7", "same_strongest_shell": true, "mean_change_in_the_largest_principal_value_percent": 19}}, "host_crystal": {"space_group": "F-43m", "primitive_cell_Å": ["2.7734 -2.7734 0.0000", "-2.7734 0.0000 -2.7734", "2.7734 2.7734 0.0000"], "supercell_matrix": [[3, 6, 3], [3, 0, 3], [3, 0, -3]], "nearest_image_Å": 16.6}, "run_times": ["a rough start in PBEsol or PBEsol+U, an HSE06 relaxation, and the couplings in HSE06 and then in the three other methods, and in PBEsol on a mesh, in VASP (216 atoms): 5,063 s on 32 vCPUs (Intel Xeon)."]}